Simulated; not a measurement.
{"formula": "Ti3B4", "space_group": "Immm", "property": "phonon-limited electrical resistivity", "method": {"name": "Harmonic phonons and their coupling to the electrons by linear response in r²SCAN, without spin–orbit coupling, and then the Boltzmann equation, whose result our own script scales to the converged plasma energy", "program": "dft", "known_error": "In our tests it gave 0.35 to 1.6 times the measured resistivities of 37 compounds, and typically 0.85 times."}, "notes": ["The mesh of phonons stands for a supercell 13 Å wide. The electrons' smearing of 0.4 eV, with which the phonons were calculated, can hide a weak charge-density wave. For the sums over the Fermi surface, the phonons and their coupling were interpolated onto a much denser mesh.", "The resistivity that is given without an axis is the inverse of the conductivity's mean over directions, the mean free path is a mean too, and the plasma energy a root mean square.", "In our tests on 20 superconductors, λ in r²SCAN was typically 1.5 times the value inferred from experiment."], "caution": "Some of these results are doubtful; see the notes after them.", "structure": {"cell": {"a": 3.033, "b": 3.256, "c": 13.721}, "sites": [["Ti", "2a", 0, 0, 0], ["Ti", "4j", 0.5, 0, 0.1852], ["B", "4i", 0, 0, 0.4357], ["B", "4j", 0.5, 0, 0.3683]], "relaxed_in": "r²SCAN", "starting_structure": "a calculated one from the Materials Project"}, "values": {"resistivity_300K_microohm_cm": 13, "resistivity_by_axis_300K_microohm_cm": {"a": 8.4, "b": 17, "c": 19}, "resistivity_rise_300K_percent_per_K": 0.5, "resistivity_77K_microohm_cm": 0.44, "resistivity_of_8nm_wire_along_best_of_three_axes_300K_microohm_cm": 16, "current_weighted_mean_free_path_300K_nm": 12, "drude_lifetime_300K_fs": 23, "electronic_thermal_conductivity_by_wiedemann_franz_300K_W_per_m_K": 56, "plasma_energy_eV": 4.1, "plasma_energy_by_axis_eV": {"a": 5.2, "b": 3.5, "c": 3.2}, "root_mean_square_fermi_speed_1e6_m_per_s": 0.46, "states_of_both_spins_at_fermi_level_per_eV_per_atom": 0.3, "electron_phonon_coupling_lambda": 0.22, "transport_electron_phonon_coupling": 0.25, "phonon_energy_below_which_half_of_the_transport_coupling_lies_meV": 39, "phonon_energy_below_which_half_of_the_resistivity_at_77K_lies_meV": 34}, "ground_state": {"method": "r²SCAN", "program": "dft", "energy_above_hull_meV_per_atom": 0, "magnetic_order": "none"}, "notes_on_the_results": {"notes": ["In μΩ cm, the resistivity is 1207 times the transport coupling, λ_tr, over the square of the plasma energy in eV, times 0.74 for how fully 300 K excites the phonons, and times 0.95 for the rest: the current favours the states that scatter least, and the bands change within kT of the Fermi level. The rise with temperature and the value at 77 K are by Ziman's formula, which at 77 K lay 10 to 80% above the full Boltzmann equation in our tests.", "The wire is a square one along a, the best of three directions at right angles, whose walls scatter every electron diffusely. Wires in other directions may differ: in our two tests on cubic metals, they gave up to 7% more in NiAl, and about twice as much in ReO₃.", "The mean free path isn't scaled to the converged plasma energy, and its convergence with the mesh for the Fermi surface wasn't checked. With an eighth of the points on the mesh for the Fermi surface, the resistivity comes out within 1%, and the wire's differs by 1%. The full mesh's density of states is within 3% of the converged one. The phonons' own mesh wasn't refined. The phonons were calculated directly at none of the wavevectors that would double the primitive cell, so an instability there could be missed."]}, "run_times": {"this_property": ["r²SCAN single point, 2 runs (7 atoms): 5 s (144 k-points) and 12 s (1,280 k-points) on 4 vCPUs (AMD EPYC).", "r²SCAN relaxation (7 atoms, 576 k-points, 5 steps): 12 s on 4 vCPUs (AMD EPYC).", "r²SCAN DFPT electron–phonon coupling with its ground state, Boltzmann resistivity and Eliashberg equations (7 atoms, 675 k-points, 25-point q-mesh, 12,800-point fine k- and q-mesh): 99 min on 60 vCPUs (Intel Xeon).", "Together these used 99 vCPU-hours."]}}